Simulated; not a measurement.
{"formula": "Sr3ZnGa2", "space_group": "Cmmm", "property": "orbital make-up of the electronic states", "method": {"name": "r²SCAN, with Löwdin's projections of the states", "program": "our DFT code", "known_error": "In our tests on 61 crystals, our DFT code and VASP agreed within 0.05 eV on a centre and 1 point on a share nine times in ten, but another choice of orbitals often changes a share by 10 to 60% of itself, and typically moves a centre by 0.1 eV, or by 0.3 for an early metal's d and 0.7 for a metal's p."}, "notes": ["Our DFT code projects the states on free atoms' orbitals, made orthogonal by Löwdin's method, and our own script averages over energy, so counts and shares are approximate.", "A shell's centre is the mean energy of the middle 80% of its filled states, over all its element's atoms, and its marks are the means around their 10% and 90% points. Its count includes its share of the bonds, so a formally empty shell has one too.", "In our tests against measurement (in arXiv:1505.05245 and arXiv:2007.11150), r²SCAN put the d states of Zn and Cd 1.6 to 3.2 eV too high.", "Energies are from the Fermi level, and states are counted down to −17 eV. A shell may have gaps between its marks, so its centre is a mean and needn't be a level. Weight in a distant band can pull a mark far out, and the centre too.", "Densities of states are of both spins, and are converged to about 5%, except beside narrow peaks and in dips. Those at the Fermi level are averaged over about 0.1 eV, so beside a steep edge they take in its tail.", "The rest of the states lies in shells that aren't named, such as most elements' outer s, or in no orbital, as between the atoms. Most metals' empty p shells aren't projected on, so their neighbours' counts and shares take in part of that weight.", "The empty d shell of Sr is projected on for the shares, and not for the counts.", "The d shell of Sr is wide enough to take in part of the neighbours' states, so its weight at the Fermi level can be too high."], "values": {"filled_shells": {"Zn 3d": {"electrons_per_atom": 10.0, "centre_eV": -7.22, "lower_mark_eV": -7.3, "upper_mark_eV": -7.2}, "Ga 4s": {"electrons_per_atom": 1.7, "centre_eV": -5.68, "lower_mark_eV": -6.6, "upper_mark_eV": -3.5}, "Ga 4p": {"electrons_per_atom": 2.8, "centre_eV": -1.09, "lower_mark_eV": -2.9, "upper_mark_eV": -0.3}}, "states_at_the_fermi_level_per_eV_per_atom": 0.59, "mean_states_per_eV_per_atom_in_ranges_from_the_fermi_level": {"−1.5 to 0 eV": 0.72, "−0.3 to 0 eV": 0.63, "0 to 0.3 eV": 0.59, "0 to 1.5 eV": 0.52}, "shares_at_the_fermi_level_percent": {"Sr 4d": 42, "Ga 4p": 41, "Ga 4s": 2, "the rest": 15}, "states_at_the_fermi_level_per_eV_per_atom_of_its_element": {"Sr 4d": 0.5, "Zn 3d": 0.005, "Ga 4s": 0.031, "Ga 4p": 0.73}}, "structure": {"cell": {"a": 5.488, "b": 16.481, "c": 3.885}, "sites": [["Sr", "2a", 0, 0, 0], ["Sr", "4i", 0, 0.3327, 0], ["Zn", "2c", 0.5, 0, 0.5], ["Ga", "4j", 0, 0.1668, 0.5]], "relaxed_in": "r²SCAN", "starting_structure": "a guess, made by putting other elements into a known structure and scaling its cell"}, "ground_state": {"method": "r²SCAN", "program": "our DFT code", "energy_above_hull_meV_per_atom": 89, "magnetic_order": "none"}, "notes_on_the_results": {"notes": ["Within 1.5 eV of the Fermi level the density of states, per eV and atom and averaged over about 0.1 eV, is highest (1.02) at −1.10 eV. It stays above half of that from −1.48 to +0.53 eV. Within 1.5 eV of the Fermi level it is lowest (0.43) at +0.80 eV."]}, "run_times": {"this_property": ["Our DFT code, r²SCAN single point with density of states, 2 runs (6 atoms, 441 k-points, 2,873-point k-mesh for the density of states): 13 to 15 s each on 16 vCPUs (AMD EPYC).", "Of these, the runs added for the analysis of the shells (methods run: r²SCAN) used 4.0 vCPU-minutes.", "Of these, the runs added for the analysis of the Fermi level (methods run: r²SCAN) used 3.5 vCPU-minutes.", "A calculation may also rest on runs that weren't added for it."]}}